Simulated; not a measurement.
{"formula": "Cu6TaNbS8", "space_group": "P-4m2", "property": "orbital make-up of the electronic states", "method": {"name": "r²SCAN, with Löwdin's projections of the states", "program": "our DFT code", "known_error": "In our tests on 61 crystals, our DFT code and VASP agreed within 0.05 eV on a centre and 1 point on a share nine times in ten, but another choice of orbitals often changes a share by 10 to 60% of itself, and typically moves a centre by 0.1 eV, or by 0.3 for an early metal's d and 0.7 for a metal's p."}, "notes": ["Our DFT code projects the states on free atoms' orbitals, made orthogonal by Löwdin's method, and our own script averages over energy, so counts and shares are approximate.", "A shell's centre is the mean energy of the middle 80% of its filled states, over all its element's atoms, and its marks are the means around their 10% and 90% points. Its count includes its share of the bonds, so a formally empty shell has one too.", "The shares of the highest filled and the lowest empty state are means over any states that are degenerate with them. Those within 0.3 eV can differ, since a flatter band nearby can outweigh that state.", "The rest of the states lies in shells that aren't named, such as most elements' outer s, or in no orbital, as between the atoms. Most metals' empty p shells aren't projected on, so their neighbours' counts and shares take in part of that weight.", "These states are calculated without spin–orbit coupling, which would split Ta 5d.", "The remaining notes are on the crystal's structure and ground state.", "r²SCAN puts Cu's and Ag's filled d levels too high, so such a compound's gap is typically 0.6 to 1.1 eV too narrow, and can close."], "values": {"filled_shells": {"Cu 3d": {"electrons_per_atom": 9.7, "centre_eV": -2.09, "lower_mark_eV": -4.0, "upper_mark_eV": -0.9}, "Ta 5d": {"electrons_per_atom": 4.0, "centre_eV": null, "lower_mark_eV": null, "upper_mark_eV": -1.2}, "Nb 4d": {"electrons_per_atom": 4.2, "centre_eV": null, "lower_mark_eV": null, "upper_mark_eV": -1.2}, "S 3p": {"electrons_per_atom": 4.6, "centre_eV": -3.53, "lower_mark_eV": -5.3, "upper_mark_eV": -0.8}}, "shares_within_0.3_eV_of_the_valence_band_top_percent": {"S 3p": 51, "Cu 3d": 46, "the rest": 3}, "shares_within_0.3_eV_of_the_conduction_band_bottom_percent": {"Nb 4d": 40, "S 3p": 28, "Cu 3d": 10, "Ta 5d": 9, "the rest": 14}, "shares_of_the_highest_filled_state_percent": {"S 3p": 54, "Cu 3d": 44, "the rest": 2}, "shares_of_the_lowest_empty_state_percent": {"Nb 4d": 43, "S 3p": 25, "Cu 3d": 11, "Ta 5d": 7, "the rest": 15}}, "structure": {"cell": {"a": 7.763, "c": 5.489}, "sites": [["Cu", "1a", 0, 0, 0], ["Cu", "1b", 0.5, 0.5, 0], ["Cu", "4i", 0.2495, 0.2495, 0.5], ["Ta", "1c", 0.5, 0.5, 0.5], ["Nb", "1d", 0, 0, 0.5], ["S", "4j", 0.243, 0, 0.2569], ["S", "4k", 0.2574, 0.5, 0.2575]], "relaxed_in": "r²SCAN", "starting_structure": "a calculated one from the Materials Project"}, "ground_state": {"method": "r²SCAN", "program": "our DFT code", "energy_above_hull_meV_per_atom": 0, "magnetic_order": "none"}, "notes_on_the_results": {"notes": ["Part of Ta 5d lies far down, among the s bands, which pull its lower mark down to −9.5 eV, and can pull its centre too, which comes out at −3.73 eV, so neither is given as a value.", "Part of Nb 4d lies far down, among the s bands, which pull its lower mark down to −9.1 eV, and can pull its centre too, which comes out at −3.63 eV, so neither is given as a value.", "Energies are from the valence-band top, and states are counted down to −12 eV, or −17 for Ta 5d, Nb 4d and S 3p. A shell may have gaps between its marks, so its centre is a mean and needn't be a level. Weight in a distant band can pull a mark far out, and the centre too."]}, "run_times": {"this_property": ["Our DFT code, r²SCAN single point with density of states (16 atoms, 80 k-points, 490-point k-mesh for the density of states): 37 s on 16 vCPUs (AMD EPYC)."]}}